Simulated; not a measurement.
{"formula": "ZnV2O6", "space_group": "Pbcn", "property": "point defect", "of": {"defect": "interstitial Zn"}, "method": {"name": "r²SCAN supercell at one k-point, searched from several starting structures in PBEsol, relaxed in VASP, given its energies by single points in our DFT code, corrected for its size, and set against HSE06's band edges", "program": "VASP 6.6.1 for the supercells' structures, with our DFT code for their energies, our DFT code for the band edges and the permittivity, and pydefect 0.10.1 for the correction", "known_error": "This sort of defect wasn't checked systematically, but donors' levels deeper than 0.1 eV were 0.4 eV from measured ones on average, and anion vacancies' 0.6 eV; formation energies were 0.5 eV off for Schottky and Frenkel pairs, nearly all in halides, and a like calculation of neutral oxygen vacancies was 0.8 eV off. All those tests but the oxygen vacancies' had VASP's energies for the supercells, and not our DFT code's. The cells weren't relaxed again in our DFT code, which would usually change the energies only slightly. A capture's relaxation and emission peak are more sensitive to that."}, "notes": ["Charges from +2 to 0 were calculated, in a supercell of 144 atoms whose images lie 11.1 Å apart. There, at one mean-value k-point, away from Γ, VASP relaxed six defect structures with PBEsol, and then, with r²SCAN, the best at each charge that the defect held. A relaxation stops, often at its first step in the second functional, once it is predicted to gain under 4 meV more in the first or 8 meV in the second, and that gain is counted. One that runs out of steps may have up to 50 meV left. The size correction (after Kumagai and Oba) uses a static permittivity of 22 to 34 by axis.", "Only its likeliest places were calculated, so a lower one may have been missed. Only the nearest neighbours are listed, so longer bonds may be left out. In such a compound of V, HSE06's gap may be too wide as well as too narrow, and the levels' depths err with it. The edges' error also passes into the formation energies of charged states, and of those with a shallow or localised carrier.", "The remaining notes are on the crystal's structure and ground state.", "In our tests on thirteen oxides of pentavalent V, the gap in r²SCAN was from 13% narrower than the measured one to 30% wider, and more often wider."], "caution": "Some of these results are doubtful; see the notes after them.", "values": {"host_band_gap_eV": 3.51, "stable_charges": null, "transition_levels": [{"charges": "+2/+1", "above_valence_band_eV": 2.85, "below_conduction_band_eV": 0.65, "kind": "electron localised at the defect"}, {"charges": "+1/0", "above_valence_band_eV": null, "below_conduction_band_eV": null}], "formation_energy_with_fermi_level_at_valence_band_top_eV": {"+2": -2.57, "+1": 0.28, "0": null}, "formation_energy_with_fermi_level_in_mid_gap_eV": 0.93, "growth_for_these_energies": {"favours_the_defect": "most", "chemical_potentials_from_elements_at_0_K_eV": {"Zn": -2.27}, "in_equilibrium_with": ["the phases into which the crystal would decompose, in its place", "solid Zn₂V₂O₇ from the Materials Project", "solid V₂O₅ from our own calculations", "solid V₆O₁₃ from the Materials Project"]}, "opposite_growth": {"chemical_potentials_from_elements_at_0_K_eV": {"Zn": -2.57}, "in_equilibrium_with": ["the phases into which the crystal would decompose, in its place", "O₂ gas at 1000 K and 1 bar", "solid Zn₂V₂O₇ from the Materials Project", "solid V₂O₅ from our own calculations"], "adds_to_formation_energy_eV": 0.3}, "unpaired_electrons": {"+2": 0, "+1": 1}, "capture_of_a_carrier": {"charge_before": 1, "captures": "hole", "zero_phonon_line_eV": 2.85, "relaxation_energy_eV": 0.45, "mean_phonon_energy_meV": 76, "huang_rhys_factor": 5.9, "classical_barrier_to_nonradiative_capture_eV": 3.22, "emission_peak_if_radiative_eV": 2.41, "emission_width_at_300_K_eV": 0.46}}, "structure": {"cell": {"a": 13.515, "b": 5.589, "c": 4.778}, "sites": [["Zn", "4c", 0, 0.188, 0.25], ["V", "8d", 0.1627, 0.3158, 0.7464], ["O", "8d", 0.0837, 0.1247, 0.5988], ["O", "8d", 0.0984, 0.3997, 0.0516], ["O", "8d", 0.2467, 0.3644, 0.4046]], "relaxed_in": "r²SCAN", "starting_structure": "a calculated one from the Materials Cloud three-dimensional crystals database, as copied in the data set Massive Atomic Diversity"}, "ground_state": {"method": "r²SCAN", "program": "our DFT code", "energy_above_hull_meV_per_atom": 11, "magnetic_order": "none"}, "notes_on_the_results": {"notes": ["Aligned by the mean electrostatic potential, HSE06's valence-band top lies 0.64 eV below r²SCAN's, and its conduction-band bottom 0.45 eV above r²SCAN's, whose gap is 2.41 eV with the supercell's settings. Unless it is said below, a deep level stays put while those edges move, so its depth changes by that edge's shift.", "The formation energies and levels are from single points in our DFT code with r²SCAN, at the same k-point, on the structures that VASP relaxed: the perfect cell's and the defect's at charges of +2, +1 and 0, and also as the trapped electron distorts it. The elements' energies are our DFT code's too, as the chemical potentials are. The structures, the spins, the orbitals that decide which states count, the band masses and the relaxation that follows a capture are VASP's. So are r²SCAN's own gap and band edges above, and the energy by which the perfect crystal traps a carrier, which therefore compares only roughly with the energies here.", "At the level (+2/+1) the electron is localised on and around one V (one with 6 O neighbours). Its energy is taken from the orbital that it fills, in the distorted cell with that orbital empty, since r²SCAN would spread it out, and moves with the conduction-band bottom from r²SCAN to HSE06. The level (+1/0) isn't given: a further electron may well be held like the one before it, but this method can't show how deeply. It isn't known whether the defect can turn negative.", "At a charge of +2, it has 6 O at 1.97 to 2.07 Å. At a charge of +1 the defect has the localised electron. 49% of its orbital is on one V, with 30% on another V nearby. The first V's 6 bonds to O, of 1.69 to 2.27 Å, change by between −0.01 and +0.08 Å.", "These energies put the crystal 11 meV per atom above its competing phases of other formulas, which is within the functional's error, so it is taken as level with them, which narrows the chemical potentials' range or fixes them. From its element at 0 K, whatever else that would form, it costs 2.27 eV less.", "At a charge of +1 the defect can capture a hole from the valence-band top, which frees 2.85 eV. The atoms then move, by 1.2 amu^½ Å in mass-weighted distance, and give 0.45 eV to phonons, so the emission peaks at 2.41 eV. Of that relaxation, 0.19 eV is the correction for the cell's size, mostly for the ions' polarisation beyond it. The motion and its forces are only those within the cell. By the forces that set off that motion, the phonons' mean energy is 76 meV, and so the Huang–Rhys factor is 5.9. That makes the band 0.44 eV wide at half its height in the cold, and 0.46 eV at 300 K. The two states' parabolas cross 3.2 eV up, which is the classical barrier to capture without light. Any error in HSE06's gap passes into these energies. Stiff modes rule the phonons' mean energy, so the Huang–Rhys factor is a lower bound. The hole is taken from its band's edge, though by this method it first traps itself in this crystal, by 0.33 eV, which would lower the zero-phonon line by as much. In our tests in GaN, this method's emission peaks were 0.15 to 0.9 eV too low.", "These further numbers aren't settled. A state at a charge of 0 isn't counted, since this method can't put a further, loosely held electron on the same footing as the trapped first one. If it is counted, then by r²SCAN's own states, at +2, +1 and 0, without the trapped one, (+1/0) lies 0.17 eV inside the conduction band. A carrier in a wide orbital is counted from its band edge there, and moves with it from r²SCAN to HSE06. The energy of so spread an electron depends on the cell. At its one k-point, the perfect crystal's lowest empty level lies 0.00 eV above the conduction-band bottom.", "A separate search, for the crystal's doping limits, found this defect lower, with a formation energy at the valence-band top of −3.21 eV at a charge of +3 (for a charged state, that is VASP's energy plus the two codes' difference in this study). So which charges are stable isn't settled, nor is any level or energy that this undercuts. By this method an electron also traps itself in the perfect crystal, by 0.35 eV, so no more than the rest of its depth binds it to the defect.", "These numbers aren't settled, and are only for information. The charges that came out stable are +2, +1 and 0. With the Fermi level at the valence-band top, the formation energy came out at 3.72 eV or less at a charge of 0. A bound isn't a run's energy, but that of the next charge with a weakly bound carrier added.", "O₂ is taken as no richer than at 1000 K and 1 bar, and all else is at 0 K. With the Fermi level less than 1.29 eV above the valence-band top its energy is below zero, so it would form until it had pushed the Fermi level back.", "The remaining notes are on the crystal's structure and ground state.", "Another structure of this formula, one from the Materials Project in space group C2/m, lies 6 meV per atom below the crystal."]}, "run_times": {"this_property": ["Our DFT code, r²SCAN single point, 6 runs: from 17 s (36 atoms, 24 k-points) to 2.5 min (145 atoms, 1 k-point, spin-polarised, charged cell) on 4 vCPUs, summing to 7.3 min.", "Our DFT code, HSE06 single point with band energies (36 atoms, 24 k-points, bands at 6 k-points): 4.4 min on 16 vCPUs (AMD EPYC).", "Our DFT code, r²SCAN single point with band energies (36 atoms, 64 k-points, bands at 4 k-points): 8 s on 16 vCPUs (AMD EPYC).", "Our DFT code, r²SCAN single point with band energies (36 atoms, 64 k-points, bands at 14 k-points): 96 s on 4 vCPUs (Intel Xeon).", "Our DFT code, r²SCAN DFPT Γ-point phonons, permittivity and Born charges with their ground state (36 atoms, 40 k-points, further k-points of its own for the field's response): 1.8 min on 16 vCPUs (AMD EPYC).", "pydefect, finite-size charge corrections, 14 runs: 2 to 7 s each on 4 vCPUs, summing to 47 s.", "Its runs, timed or not, include those on the perfect crystal, and any on an element, but not those behind its hull of competing phases."]}}